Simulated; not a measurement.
{"material": "amorphous Ge₄₃Sb₂₃Te₃₄", "family": "infrared chalcogenide glasses", "design": {"base": "Ge", "second": "Te", "second_percent": 34, "third": "Sb", "third_percent": 23, "fourth": null, "fourth_percent": 0}, "nominal_atomic_percent": {"Ge": 43.0, "Sb": 23.0, "Te": 34.0}, "method": "One cell of this glass, which learned potentials quenched from the melt and DFT then relaxed. One cell's values scatter about the glass's. The melts were cooled under a load, which was chosen to bring six trial glasses near their measured densities. So fast a quench leaves more disorder than a real glass has, and the composition may really crystallise or unmix. The cells were relaxed in r²SCAN+rVV10 at one k-point, without spin, first by VASP and then more tightly by our DFT code, which moved this cell's atoms by up to 0.76 Å. The density, the neighbours, the spectrum and HSE06's levels are our DFT code's, of the cells as it left them. The moduli, the formation energy and any dielectric constant are VASP's, of the cells as VASP had left them. A cell counts as relaxed if no force is over 0.15 eV/Å. A learned potential proposes how the ions follow a strain or a field, and directions in which it slides are pinned. That can leave one cell's modulus a fifth too high. The moduli are Voigt's averages, an upper bound. Neighbours are counted within 0.4 Å of the sum of their covalent radii but not across four-membered rings, and their means are over the atoms. The mean bond length averages each kind of bond's median. The formation energy is from the elements' crystals and molecules, whose runs had their own cutoff and k-meshes, with no correction. The electrons' responses are plain r²SCAN's. The spectrum is our DFT code's, of independent electrons on a 2×2×2 mesh, with the empty bands raised by HSE06's shift. Tauc's line is fitted where α is 100,000 to 400,000 per cm. The index is at 1550 nm, from that spectrum alone. The index leaves out the defects' absorption, below the Tauc gap or under 0.25 eV in r²SCAN. A nearly gapless cell's index can be a fifth from the others'. In plain r²SCAN this cell's gap is 0.26 eV at Γ, but 0.05 eV on the spectrum's mesh, so a gap at Γ overstates its band gap.", "check_against_measurements": {"summary": "Against measurements on chalcogenide films and glasses, this method's mean error, and its root-mean-square error in a change, were: density 3% low and 4% (32 cases, and 1 with no value); Young's modulus 14% low and 20% (32 cases); index 7% high and 11% (18 cases); dielectric constant κ 4% high and 24% (8 cases, and 2 with no value); Tauc gap 22% low and 29% (27 cases). Over amorphous materials of all sorts, they were 1% high and 2% for 50 bond lengths, and 1% high and 13% for 53 coordination numbers. Between like materials the Tauc gap did no better than predicting no change. There were too few cases to judge dielectric constant κ. No formation energy or thermal conductivity was compared. The check didn't have our DFT code's relaxation, spectra and levels, so the errors with those are untested.", "properties": {"density": {"bar": "met", "least_change_taken_as_resolved": "10%"}, "Young's modulus": {"bar": "missed, with an error in a change of 20%, against a bar of 13% and 44% for predicting no change", "least_change_taken_as_resolved": "22%"}, "refractive index": {"bar": "missed, with an error in a change of 11%, against a bar of 3.5% and 22% for predicting no change", "least_change_taken_as_resolved": "13%"}, "mean bond length": {"bar": "missed, with an error in a change of 2.7% among films, against a bar of 2% and 22% for predicting no change", "least_change_taken_as_resolved": "4%"}, "mean coordination number": {"bar": "missed, with an error in a change of 13% (15% among films), against a bar of 10% and 69% for predicting no change", "least_change_taken_as_resolved": "17%"}}, "failed": {"Tauc gap, between like materials": "an error in a change of 29%, against a bar of 9% and 24% for predicting no change"}}, "atoms_in_the_cell": {"Ge": 44, "Sb": 24, "Te": 35}, "density_g_per_cm3": 5.737, "youngs_modulus_gpa": null, "mean_coordination": 3.282, "mean_bond_length_angstrom": 2.707, "formation_energy_ev_per_atom": 0.097, "refractive_index": 5.233, "bulk_modulus_gpa": null, "shear_modulus_gpa": null, "hse06_gap_between_levels_at_gamma_ev": 0.364, "failures": ["It gave no response to a field. As VASP had left it, its gap in r²SCAN is under 0.25 eV, which is too narrow for a finite field."], "structure_from_the_learned_potential": {"cubic_cell_side_angstrom": 14.457, "positions_angstrom": {"Ge": [[10.333, 0.972, 11.594], [10.162, 0.704, 6.426], [11.267, 5.528, 6.361], [9.208, 8.516, 3.369], [13.696, 10.11, 11.045], [10.081, 2.202, 4.389], [10.439, 4.052, 8.134], [6.636, 1.62, 12.393], [14.123, 13.8, 10.587], [8.159, 12.755, 14.179], [13.878, 0.514, 4.926], [3.354, 13.411, 9.609], [2.357, 5.612, 3.596], [9.619, 4.699, 4.706], [2.097, 6.105, 6.094], [7.964, 2.312, 14.452], [11.532, 1.888, 8.125], [7.456, 5.851, 8.635], [2.606, 5.023, 11.944], [11.994, 9.497, 5.969], [6.343, 13.639, 12.725], [6.741, 12.362, 10.617], [8.191, 7.57, 6.936], [10.641, 7.755, 7.135], [8.616, 13.125, 2.124], [12.737, 10.486, 13.377], [10.194, 10.449, 4.578], [7.472, 9.643, 2.035], [13.63, 11.185, 7.054], [10.725, 9.938, 0.381], [7.191, 14.252, 9.026], [4.657, 2.668, 11.169], [7.97, 13.987, 6.626], [1.442, 12.787, 6.552], [4.658, 5.495, 2.845], [3.054, 13.594, 2.928], [5.268, 10.244, 10.618], [12.431, 1.397, 10.359], [14.206, 7.616, 10.886], [9.938, 13.226, 12.537], [4.007, 13.647, 13.661], [8.272, 11.661, 5.61], [0.708, 5.392, 13.694], [3.257, 9.559, 8.947]], "Sb": [[6.221, 0.571, 4.779], [2.21, 2.2, 0.701], [13.317, 8.102, 4.063], [2.962, 10.991, 2.431], [8.216, 1.243, 2.724], [7.699, 6.64, 4.488], [7.527, 4.617, 1.298], [5.846, 6.371, 12.446], [13.651, 5.477, 5.32], [4.757, 5.446, 8.875], [8.279, 1.936, 10.314], [13.53, 4.206, 2.638], [9.746, 5.219, 10.405], [3.905, 7.92, 13.996], [13.676, 5.569, 9.16], [4.428, 9.709, 4.531], [12.446, 4.01, 11.261], [1.351, 12.65, 13.616], [11.249, 7.714, 1.866], [3.496, 3.803, 6.823], [8.127, 10.087, 13.922], [5.285, 8.09, 2.224], [1.538, 8.808, 5.212], [6.645, 11.84, 3.481]], "Te": [[12.462, 11.818, 9.369], [7.012, 8.23, 10.632], [10.471, 2.423, 13.753], [1.631, 11.246, 10.935], [8.256, 6.59, 13.916], [4.56, 4.43, 0.456], [12.42, 13.098, 13.402], [1.467, 3.946, 9.762], [3.836, 11.724, 7.359], [4.929, 1.111, 8.756], [0.662, 11.371, 4.066], [5.481, 3.642, 4.626], [14.065, 3.052, 14.132], [13.056, 6.953, 13.172], [0.591, 8.988, 7.865], [9.234, 11.526, 10.686], [10.96, 7.739, 9.744], [13.655, 2.516, 6.742], [11.012, 11.837, 2.391], [1.272, 0.285, 8.604], [10.462, 4.859, 2.026], [4.821, 0.411, 1.461], [12.248, 1.606, 2.994], [3.052, 0.186, 5.303], [11.858, 13.343, 5.686], [0.802, 14.272, 1.692], [2.405, 7.604, 11.251], [0.496, 10.17, 0.258], [7.317, 10.011, 7.395], [4.832, 10.46, 13.283], [2.72, 1.093, 12.247], [0.917, 6.706, 1.66], [4.383, 7.612, 7.106], [8.086, 3.651, 7.051], [1.62, 3.083, 3.527]]}}, "structure_relaxed_by_dft": {"cubic_cell_side_angstrom": 14.524, "positions_angstrom": {"Ge": [[10.331, 1.04, 11.582], [10.05, 0.86, 6.313], [11.369, 5.629, 6.434], [9.314, 8.737, 3.41], [13.726, 10.192, 11.123], [9.963, 2.373, 4.238], [10.402, 4.175, 8.14], [6.648, 1.682, 12.514], [14.141, 14.017, 10.556], [8.253, 12.895, 14.258], [13.787, 0.54, 4.911], [3.26, 13.454, 9.573], [2.455, 5.253, 3.515], [9.823, 4.912, 4.574], [1.731, 5.729, 5.851], [8.075, 2.488, 14.473], [11.445, 1.99, 8.057], [7.392, 5.911, 8.622], [2.656, 5.062, 12.045], [12.067, 9.633, 5.982], [6.453, 13.763, 12.767], [6.774, 12.491, 10.659], [8.266, 7.689, 6.955], [10.72, 7.867, 7.165], [8.664, 13.289, 2.173], [12.771, 10.611, 13.419], [10.279, 10.672, 4.604], [7.665, 9.793, 1.911], [13.762, 11.131, 7.165], [10.851, 10.049, 0.447], [7.159, 14.405, 9.067], [4.599, 2.712, 11.351], [7.849, 14.186, 6.598], [1.502, 12.577, 6.571], [4.916, 5.288, 3.072], [2.974, 13.355, 2.853], [5.224, 10.41, 10.778], [12.381, 1.452, 10.282], [14.189, 7.638, 11.005], [9.985, 13.375, 12.557], [4.015, 13.552, 13.549], [8.251, 11.806, 5.58], [0.754, 5.375, 13.816], [3.203, 9.59, 9.224]], "Sb": [[5.976, 0.552, 4.685], [2.286, 2.018, 0.751], [13.627, 8.34, 4.2], [2.77, 10.714, 2.504], [8.085, 1.379, 2.54], [7.84, 6.8, 4.472], [7.569, 4.81, 1.198], [5.946, 6.462, 12.449], [13.629, 5.566, 5.129], [4.646, 5.563, 8.944], [8.234, 2.023, 10.365], [13.577, 4.064, 2.498], [9.855, 5.303, 10.469], [4.082, 7.951, 14.197], [13.821, 5.536, 9.268], [4.694, 9.601, 4.246], [12.426, 4.024, 11.306], [1.326, 12.724, 13.56], [11.504, 7.948, 2.099], [3.122, 3.748, 7.178], [8.343, 10.227, 13.9], [5.717, 7.976, 2.096], [2.07, 8.37, 5.829], [6.668, 11.82, 3.409]], "Te": [[12.556, 11.928, 9.434], [6.974, 8.392, 10.641], [10.558, 2.547, 13.722], [1.618, 11.344, 10.958], [8.415, 6.632, 13.782], [4.705, 4.385, 0.56], [12.424, 13.234, 13.559], [1.423, 3.782, 9.975], [3.922, 11.677, 7.545], [4.856, 1.163, 8.951], [0.631, 11.319, 4.209], [5.276, 3.323, 5.074], [14.222, 2.96, 14.189], [13.11, 6.875, 13.337], [0.422, 8.867, 8.089], [9.304, 11.704, 10.635], [11.131, 7.794, 9.772], [13.624, 2.542, 6.715], [11.186, 11.981, 2.397], [1.172, 0.229, 8.465], [10.67, 5.165, 1.891], [4.775, 0.06, 1.366], [12.146, 1.58, 2.929], [3.102, 14.45, 5.228], [11.777, 13.499, 5.79], [0.759, 14.221, 1.656], [2.305, 7.624, 11.416], [0.517, 10.202, 0.14], [7.438, 10.149, 7.435], [5.04, 10.494, 13.487], [2.651, 1.098, 12.349], [1.007, 6.624, 1.725], [4.566, 7.8, 7.276], [8.073, 3.834, 6.971], [1.479, 2.789, 3.55]]}}, "structure_as_vasp_had_left_it": {"cubic_cell_side_angstrom": 14.536, "positions_angstrom": {"Ge": [[10.38, 0.956, 11.606], [10.091, 0.801, 6.325], [11.312, 5.563, 6.353], [9.238, 8.601, 3.353], [13.765, 10.229, 11.14], [9.961, 2.291, 4.237], [10.486, 4.13, 8.144], [6.716, 1.625, 12.498], [14.21, 14.052, 10.667], [8.214, 12.844, 14.3], [13.838, 0.545, 4.856], [3.353, 13.403, 9.621], [2.629, 5.565, 3.62], [9.643, 4.79, 4.674], [2.236, 6.111, 6.088], [8.155, 2.374, 14.468], [11.525, 1.934, 8.077], [7.492, 5.901, 8.644], [2.661, 5.117, 12.066], [12.009, 9.618, 6.053], [6.432, 13.724, 12.788], [6.777, 12.435, 10.676], [8.295, 7.648, 6.969], [10.735, 7.801, 7.189], [8.669, 13.195, 2.208], [12.772, 10.573, 13.441], [10.218, 10.518, 4.573], [7.545, 9.695, 1.923], [13.59, 11.344, 7.136], [10.785, 9.963, 0.362], [7.233, 14.329, 9.078], [4.7, 2.733, 11.344], [7.893, 14.103, 6.612], [1.522, 12.689, 6.643], [5.026, 5.388, 2.904], [2.924, 13.535, 2.86], [5.216, 10.34, 10.702], [12.438, 1.424, 10.337], [14.21, 7.653, 10.949], [9.969, 13.313, 12.605], [3.988, 13.643, 13.574], [8.23, 11.718, 5.558], [0.857, 5.537, 13.937], [3.264, 9.506, 8.95]], "Sb": [[5.994, 0.49, 4.74], [2.303, 2.176, 0.8], [13.442, 8.135, 4.285], [2.727, 10.899, 2.484], [8.083, 1.276, 2.541], [7.744, 6.74, 4.519], [7.634, 4.709, 1.144], [5.815, 6.396, 12.478], [13.727, 5.46, 5.424], [4.785, 5.532, 8.958], [8.308, 1.951, 10.354], [13.609, 4.308, 2.709], [9.868, 5.263, 10.456], [3.906, 7.992, 14.093], [13.888, 5.469, 9.282], [4.524, 9.737, 4.338], [12.48, 3.998, 11.368], [1.29, 12.806, 13.509], [11.406, 7.846, 1.976], [3.343, 3.756, 7.099], [8.235, 10.166, 13.906], [5.383, 8.098, 2.106], [1.524, 8.762, 5.472], [6.608, 11.773, 3.41]], "Te": [[12.556, 12.038, 9.546], [6.958, 8.295, 10.623], [10.642, 2.467, 13.738], [1.688, 11.318, 11.019], [8.329, 6.603, 13.751], [4.648, 4.435, 0.423], [12.39, 13.187, 13.652], [1.505, 3.788, 10.003], [3.994, 11.734, 7.482], [4.933, 1.111, 8.983], [0.566, 11.378, 4.237], [5.403, 3.297, 4.989], [14.302, 3.151, 14.22], [13.205, 6.973, 13.329], [0.49, 9.123, 8.036], [9.292, 11.58, 10.722], [11.128, 7.766, 9.804], [13.751, 2.441, 6.802], [11.179, 11.807, 2.366], [1.274, 0.262, 8.615], [10.587, 5.078, 1.852], [4.788, 0.118, 1.381], [12.222, 1.728, 2.954], [3.046, 0.056, 5.261], [11.809, 13.472, 5.662], [0.72, 14.392, 1.666], [2.358, 7.641, 11.251], [0.526, 10.26, 0.147], [7.422, 10.079, 7.46], [4.969, 10.487, 13.412], [2.708, 1.202, 12.391], [1.004, 6.843, 1.869], [4.476, 7.623, 7.089], [8.13, 3.737, 7.016], [1.58, 3.092, 3.615]]}}, "notes_on_the_results": {"why_null": "Values of youngs_modulus_gpa, bulk_modulus_gpa and shear_modulus_gpa that aren't known to be sound are left out."}, "run_times": ["melt and quench on a learned NEP in LAMMPS, and an anneal on PET-MAD-S 1.6, 6 runs (97 to 103 atoms): 723 to 1,480 s each on 4 vCPUs (AMD EPYC, Intel Xeon).", "r²SCAN+rVV10 relaxation in our DFT code, 6 runs (97 to 103 atoms): 48 to 173 s each on 8 vCPUs (AMD EPYC).", "r²SCAN optical spectrum and HSE06 levels in our DFT code, 6 runs (97 to 103 atoms): 101 to 206 s each on 16 vCPUs (AMD EPYC, Intel Xeon)."]}